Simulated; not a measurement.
{"formula": "BaSr2LaIr", "space_group": "P4/mmm", "property": "electric field gradients and quadrupole couplings", "method": {"name": "r²SCAN", "program": "dft", "known_error": "These runs use the DFT code's usual PAW data, as the ground state did."}, "notes": ["The gradients are for atoms at rest. Vzz is the tensor's principal value of largest size. A coupling is the size of eQVzz/h, for the isotope's tabulated quadrupole moment Q (Stone, IAEA, INDC(NDS)-0833, 2021).", "Spin–orbit coupling is left out, which can move the gradients at and beside Ir. In our tests it moved some heavy elements' by next to nothing, and Bi's in Bi₂Se₃ by over half.", "The gradients are those of the magnetic state, whose order, uneven filling of the orbitals or slight distortion can give a site a gradient or an asymmetry that the structure's symmetry forbids. Where it makes a site's atoms differ, the largest is given. An NQR line leaves out the hyperfine field of that order, which would split it."], "caution": "Some of these results are doubtful; see the notes after them.", "structure": {"cell": {"a": 6.182, "c": 5.549}, "sites": [["Ba", "1a", 0, 0, 0], ["Sr", "2e", 0, 0.5, 0.5], ["La", "1c", 0.5, 0.5, 0], ["Ir", "1d", 0.5, 0.5, 0.5]], "relaxed_in": "r²SCAN", "starting_structure": "a calculated one from the Alexandria database"}, "values": {"sites": {"Ba": {"Vzz_1e21_V_per_m2": 0.39, "asymmetry": 0.0, "isotope": "137Ba", "quadrupole_coupling_size_MHz": 2.24, "highest_NQR_line_MHz": 1.12}, "Sr": {"Vzz_1e21_V_per_m2": -10.9, "asymmetry": 0.18, "isotope": "87Sr", "quadrupole_coupling_size_MHz": 80.2, "highest_NQR_line_MHz": 13.3}, "La": {"Vzz_1e21_V_per_m2": -9.47, "asymmetry": 0.0, "isotope": "139La", "quadrupole_coupling_size_MHz": 47.2, "highest_NQR_line_MHz": 10.1}, "Ir": {"Vzz_1e21_V_per_m2": 22.9, "asymmetry": 0.0, "Vzz_axis": "along c (towards a neighbouring La)", "isotope": "191Ir", "quadrupole_coupling_size_MHz": 453, "highest_NQR_line_MHz": 226}}}, "ground_state": {"method": "r²SCAN", "program": "dft", "energy_above_hull_meV_per_atom": null, "magnetic_order": "antiferromagnetic"}, "notes_on_the_results": {"notes": ["The gradient at Ir is less sure than the known error says.", "At Ba, Sr and La, a coarser mesh of k-points may change the gradient by up to a quarter, or by 0.04 × 10²¹ V/m² where it is small.", "The remaining notes are on the crystal's structure and ground state.", "Only some starts reach its moments, and DFT often gives such a metal moments that the real one lacks, so this one's may not be real.", "We don't give the energy above the hull, which is in doubt."]}, "run_times": {"this_property": ["r²SCAN single point with electric field gradients (10 atoms, 980 k-points, spin-polarised): 3.7 min on 16 vCPUs (Intel Xeon).", "r²SCAN single point with electric field gradients on a coarser k-mesh as a check (10 atoms, 432 k-points, spin-polarised): 7.5 min on 4 vCPUs (Intel Xeon).", "Together these used 90 vCPU-minutes."]}}